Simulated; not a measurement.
{"formula": "Ta3Mo2Mn", "space_group": "Cmmm", "property": "plasma frequency and Fermi velocity", "method": {"name": "r²SCAN", "program": "The DFT code and BoltzTraP2 26.3.1", "known_error": "In our tests on 28 metals, its plasma frequencies missed the measured ones by 13% in the median and were mostly too high, most of all in the magnets Fe and FeSn, at 1.7 and 2.6 times the measured."}, "notes": ["BoltzTraP2 interpolated the bands from 1222 irreducible k-points. The sums over the Fermi surface are at 300 K, without spin–orbit coupling. The plasma frequency is Drude's, unscreened. All electrons are taken to have one mean free path λ, which isn't calculated. Correlations that make electrons heavier are left out."], "structure": {"cell": {"a": 4.474, "b": 13.428, "c": 6.339}, "sites": [["Ta", "4k", 0, 0, 0.2544], ["Ta", "8n", 0, 0.3307, 0.2576], ["Mo", "2b", 0.5, 0, 0], ["Mo", "2c", 0.5, 0, 0.5], ["Mo", "4i", 0, 0.1669, 0], ["Mn", "4j", 0, 0.1679, 0.5]], "relaxed_in": "r²SCAN", "starting_structure": "a calculated one from the Alexandria database"}, "values": {"plasma_frequency_eV": 5.94, "rms_fermi_velocity_1e5_m_per_s": 6.13, "resistivity_times_mean_free_path_1e-16_ohm_m2": 9.1, "lowest_plasma_frequency_eV": 5.53, "highest_plasma_frequency_eV": 6.31, "resistivity_times_mean_free_path_along_best_axis_1e-16_ohm_m2": 8.49, "resistivity_times_mean_free_path_along_worst_axis_1e-16_ohm_m2": 9.9}, "ground_state": {"method": "r²SCAN", "program": "dft", "energy_above_hull_meV_per_atom": 49, "magnetic_order": "none"}, "notes_on_the_results": {"notes": ["The plasma frequency is 6.31 eV along c, 5.96 along a and 5.53 along b, with a root mean square of 5.94. On their own k-mesh, these sums have 0.57 states per eV and atom at the Fermi level.", "The resistivity times λ is 8.49 × 10⁻¹⁶ Ω m² along c, 9.02 along a and 9.90 along b, with a harmonic mean of 9.10."]}, "run_times": {"this_property": ["r²SCAN single point with band energies, 8 runs (12 atoms, 216 k-points): from 14 s (bands at 83 k-points) to 24 s (bands at 611 k-points) on 16 vCPUs (AMD EPYC), summing to 2.6 min.", "BoltzTraP2, band interpolation and Boltzmann transport, 4 runs (12 atoms, 11 bands): from 8 s (83 irreducible k-points) to 18 s (1,222 irreducible k-points) on 4 vCPUs (AMD EPYC), summing to 45 s.", "Together these used 45 vCPU-minutes."]}}